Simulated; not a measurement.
{"formula": "C10H8N2O6V2Zn", "space_group": "P-1", "property": "spin–orbit splittings at the band edges", "method": {"name": "r²SCAN with spin–orbit coupling", "program": "dft", "known_error": "In our tests on 11 semiconductors with no atom heavier than tellurium, r²SCAN's split-off energies were typically 5% under the measured ones (in Carrier and Wei, arXiv:cond-mat/0403409), while its gaps are usually too narrow, and its spin splittings have had only one test against measurement (Sakano et al., arXiv:1205.3005)."}, "notes": ["The bands, and so the gap, were made self-consistent with spin–orbit coupling, with no atom moved.", "The crystal has an inversion, which with time reversal keeps every level twofold, so no band's spins are split.", "Coordinates of k are in the reciprocal axes of the conventional cell.", "The remaining notes are on the crystal's structure and ground state.", "The gap in r²SCAN+rVV10 is typically 20 to 30% too narrow, by our tests."], "structure": {"cell": {"a": 7.986, "b": 8.084, "c": 10.214, "alpha": 72.06, "beta": 84.24, "gamma": 76.42}, "sites": [["N", "2i", 0.0905, 0.2618, 0.0742], ["N", "2i", 0.1227, 0.9284, 0.7672], ["H", "2i", 0.0801, 0.4172, 0.6782], ["H", "2i", 0.1344, 0.748, 0.1834], ["H", "2i", 0.1904, 0.069, 0.5717], ["H", "2i", 0.3019, 0.3736, 0.0576], ["H", "2i", 0.3048, 0.4804, 0.8022], ["H", "2i", 0.3457, 0.8108, 0.0556], ["H", "2i", 0.4668, 0.1046, 0.6424], ["H", "2i", 0.455, 0.0264, 0.1124], ["Zn", "2i", 0.0938, 0.1423, 0.2844], ["V", "2i", 0.2344, 0.7269, 0.4764], ["V", "2i", 0.3785, 0.3891, 0.3463], ["C", "2i", 0.0329, 0.7691, 0.9904], ["C", "2i", 0.0381, 0.7167, 0.1332], ["C", "2i", 0.0832, 0.3744, 0.7897], ["C", "2i", 0.1606, 0.8608, 0.9008], ["C", "2i", 0.2071, 0.4099, 0.8572], ["C", "2i", 0.2075, 0.3497, -0.0001], ["C", "2i", 0.2291, 0.0152, 0.6779], ["C", "2i", 0.3128, 0.8746, 0.9488], ["C", "2i", 0.3814, 0.0365, 0.7176], ["C", "2i", 0.4239, 0.9632, 0.855], ["O", "2i", 0.0599, 0.7734, 0.571], ["O", "2i", 0.2305, 0.8913, 0.3301], ["O", "2i", 0.2388, 0.5243, 0.4418], ["O", "2i", 0.2824, 0.234, 0.3325], ["O", "2i", 0.4179, 0.513, 0.1946], ["O", "2i", 0.4223, 0.7046, 0.5637]], "relaxed_in": "r²SCAN+rVV10", "starting_structure": "a measured one from the Crystallography Open Database"}, "values": {"r²SCAN_gap_without_the_coupling_eV": 2.74, "r²SCAN_gap_with_the_coupling_eV": 2.74, "valence_top_at": "zone-boundary point k = (0, 0, 0.5)", "conduction_bottom_at": "Γ", "valence_spin_splitting_meV": 0, "valence_spin_splitting_coefficient_α_eV_Å": 0, "conduction_spin_splitting_meV": 0, "conduction_spin_splitting_coefficient_α_eV_Å": 0}, "ground_state": {"method": "r²SCAN+rVV10", "program": "dft", "energy_above_hull_meV_per_atom": 163, "magnetic_order": "none"}, "notes_on_the_results": {"notes": ["Without the coupling, neither edge is a threefold level that lies clear of the other bands, so no split-off energy is given."]}, "run_times": {"this_property": ["r²SCAN single point, 2 runs (58 atoms): 13 s (18 k-points) and 29 s (75 k-points) on 16 vCPUs (AMD EPYC).", "r²SCAN single point with band energies, 2 runs (58 atoms, 18 k-points): 13 s (bands at 15 k-points) and 31 s (bands at 94 k-points) on 16 vCPUs (AMD EPYC).", "r²SCAN+SOC single point with band energies (58 atoms, 18 k-points, with a search for the band edges over many further k-points): 38 s on 16 vCPUs (AMD EPYC).", "Together these used 33 vCPU-minutes."]}}